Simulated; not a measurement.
{"film": "amorphous In–Ga–Zn oxide (In:Ga:Zn = 2:1:2)", "defect": "one added H", "method": "Plane-wave PAW DFT in VASP 6.6.1, with the potentials In_d, Ga_d_GW, Zn, O and H, at 450 eV, in a periodic amorphous cell of about 72 metal atoms, made self-consistent at the one k-point (¼, ¼, ¼). Each run begins with a rough one in PBEsol, which in a charged cell gives a BRMIX warning, as it starts from neutral atoms. Every run is a single point at a structure that r²SCAN relaxed in our DFT code, in a cell that a learned potential had quenched. A defect's structure is a minimum from a search about one site. It needn't be the lowest there, nor its charge the stable one. The cell has one defect for about 100 O, and a uniform background cancels any charge. Its O are matched to the perfect film's by the least movement, which also names any vacant site, and a distance from the defect is from the nearest of that site and its H. r²SCAN and LAK are meta-GGAs, and HSE06 is a screened hybrid. A hyperfine coupling, as ESR or ENDOR sees it, is between the cell's one unpaired electron and a nucleus, with the atoms at rest, scalar relativity and no spin–orbit coupling. It has an isotropic (Fermi contact) part and a dipolar one, and its principal values include both. The core's polarisation is included for O, and left out for the metals. The nuclear g-factors are 5.586 for ¹H, −0.758 for ¹⁷O, 1.231 for ¹¹⁵In, 1.344 for ⁶⁹Ga and 0.350 for ⁶⁷Zn, from PySCF's table. An atom's spin is that within its own sphere, so the atoms' spins add up to less than one, and H's small sphere holds only about 37% of a neutral H atom's. The spread is the share of the atoms over which the spin lies, by the participation ratio of their spins' sizes. The pattern's standard deviation is that in field of all the ESR lines together, resolved splittings included, from the couplings of all the cell's In, Ga and H, taken as those isotopes, over all directions, at a g of 2 and in a much greater field. It isn't one line's width, and where one nucleus gives most of it, ESR may see separate lines. In, Ga and Zn count as bonded to O within 2.65, 2.35 and 2.5 Å, and to H within 2.45, 2.2 and 2.25, and H to O within 1.3.", "film's_making": "The film is modelled by 7 cubic, periodic and stoichiometric cells of 161 atoms, with no surface and no hydrogen of their own. A learned potential cooled each from a melt, at 10 K/ps from 1,900 to 700 K, at no pressure. 1 more of this film's cells was dropped for beginning to crystallise. r²SCAN relaxed the cells to zero pressure, though a cube keeps a shear stress of about 1 GPa, and aged them: it put a vacancy (neutral, and +2) or a proton at each O, or a hydride beside each metal atom, relaxed, undid that and relaxed again, and kept any form that was over 0.04 eV lower with no O–O or metal–metal bond. A wider search can still find lower ones. A sputtered or ALD film isn't made so, and its structure may differ.", "known_errors": "Such a form is almost never the stable one, and many sites have none. In eight small radicals in r²SCAN, each element's largest principal values were on average within 3% of those of PySCF with all electrons. In another, whose spin lies in a p orbital of O, r²SCAN's isotropic part there was 50% too large, and HSE06's 4%. At a Zn with spin in its d shell, the core's term that is left out can exceed the isotropic coupling. In six defects' cells in r²SCAN, four k-points moved the largest isotropic coupling by at most 3%, though in three the gap closed, so a larger cell, which wasn't tried, might not hold the electron so. LAK's and HSE06's values are at r²SCAN's structure, and would differ at their own. No second code has repeated a film.", "lab_check": "Against the largest principal values at ten nuclei, of interstitial Zn in ZnSe, H in CaF₂, muonium in MgO and the radicals ZnH, GaO and InO, HSE06's median miss was 5%, with eight within 30%, which passes our bars of 15% and three quarters. r²SCAN's was 5%, and LAK's 6%. But the only Ga and In among them, in GaO and InO, were 46 and 68% too small in HSE06, 30 and 44% in r²SCAN, and 10 and 12% in LAK. We found no measured coupling of a vacancy, or in a film.", "series": "Hyperfine couplings: added H atoms in amorphous In–Ga–Zn oxide (In:Ga:Zn = 2:1:2)", "cell": {"name": "cell 7, site 105", "atoms_with_no_defect": "In28 Ga14 Zn28 O91", "side_Å": 12.69, "film's_density_g/cm³": 6.03}, "charge": "0", "hydrogen_is": "H on metal", "about_this_form": ["This form is a minimum in r²SCAN, but not in HSE06. Relaxing it in HSE06 in our DFT code led to another structure, with a move of 2.1 Å and a formation energy about 1.9 eV lower, whose highest electron lies in the conduction band. All values here, HSE06's included, are at r²SCAN's structure."], "electrons": "one fewer than O²⁻, OH⁻, H⁻ and H₂ need, as with a neutral H atom or a hole on O", "energy_over_the_mean_of_the_two_neighbouring_charges'_forms_(at_−1,_the_one_that_was_searched_as_H⁻_on_metal)_in_HSE06_in_dft,_which_is_positive_if_this_form_is_never_the_stable_one_eV": 2.6, "spin's_spread": {"r²SCAN": 0.041, "LAK": 0.042, "HSE06": 0.034}, "atom_with_the_most_spin_in_its_sphere": {"r²SCAN": "H 161", "LAK": "H 161", "HSE06": "H 161"}, "nuclei,_which_are_any_H_and_the_atoms_with_the_most_spin_or_contact_density": [{"nucleus": "¹H of atom 161", "neighbours_(and_how_many_O_each_metal_has)": "Zn at 1.74 Å (4 O), Zn at 1.95 Å (4 O); nearest O at 2.37 and 2.44 Å", "spin_in_s,_p_and_d": {"r²SCAN": "0.191 0.000 0.000", "LAK": "0.187 0.000 0.000", "HSE06": "0.222 0.000 0.000"}, "isotropic_coupling_MHz": {"HSE06": 842}, "principal_values_MHz": {"HSE06": [840, 841, 844]}}, {"nucleus": "¹⁷O of atom 76", "neighbours_(and_how_many_O_each_metal_has)": "Ga at 1.83 Å (5 O), Zn at 1.88 Å (4 O), In at 2.12 Å (6 O)", "from_the_defect_Å": 2.44, "in_the_perfect_film": "Ga at 1.82 Å (5 O), Zn at 1.86 Å (4 O), In at 2.12 Å (6 O)", "moved_from_there_Å": 0.29, "spin_in_s,_p_and_d": {"r²SCAN": "0.005 0.147 0.000", "LAK": "0.006 0.154 0.000", "HSE06": "0.006 0.152 0.000"}, "isotropic_coupling_MHz": {"HSE06": -38}, "principal_values_MHz": {"HSE06": [-9, -9, -96]}}, {"nucleus": "¹⁷O of atom 128", "neighbours_(and_how_many_O_each_metal_has)": "Ga at 1.91 Å (4 O), Zn at 2.00 Å (4 O), Zn at 2.08 Å (4 O), In at 2.31 Å (5 O)", "from_the_defect_Å": 2.37, "in_the_perfect_film": "Ga at 1.90 Å (4 O), Zn at 1.96 Å (4 O), Zn at 2.02 Å (4 O), In at 2.42 Å (5 O)", "moved_from_there_Å": 0.23, "spin_in_s,_p_and_d": {"r²SCAN": "0.006 0.139 0.000", "LAK": "0.006 0.143 0.000", "HSE06": "0.007 0.149 0.000"}, "isotropic_coupling_MHz": {"HSE06": -47}, "principal_values_MHz": {"HSE06": [-18, -18, -104]}}, {"nucleus": "⁶⁷Zn of atom 59", "neighbours": "O at 1.88, 1.92, 2.02 and 2.08 Å; H at 1.74 Å; nearest metal Zn at 2.71 Å", "from_the_defect_Å": 1.74, "in_the_perfect_film": "O at 1.86, 1.90, 1.99 and 2.02 Å; nearest metal Zn at 2.71 Å", "moved_from_there_Å": 0.2, "spin_in_s,_p_and_d": {"r²SCAN": "-0.012 -0.004 0.094", "LAK": "-0.013 -0.006 0.101", "HSE06": "-0.013 -0.002 0.081"}, "isotropic_coupling_MHz": {"HSE06": -56.8}, "principal_values_MHz": {"HSE06": [-44.9, -50.5, -75.0]}}, {"nucleus": "⁶⁷Zn of atom 42", "neighbours": "O at 1.89, 2.00, 2.00 and 2.04 Å; H at 1.95 Å; nearest metal Zn at 2.96 Å", "from_the_defect_Å": 1.95, "in_the_perfect_film": "O at 1.87, 1.96, 1.98 and 2.00 Å; nearest metal Zn at 3.15 Å", "moved_from_there_Å": 0.15, "spin_in_s,_p_and_d": {"r²SCAN": "-0.007 -0.003 0.042", "LAK": "-0.007 -0.004 0.043", "HSE06": "-0.008 -0.003 0.035"}, "isotropic_coupling_MHz": {"HSE06": -33.1}, "principal_values_MHz": {"HSE06": [-24.6, -34.1, -40.5]}}, {"nucleus": "⁶⁹Ga of atom 38", "neighbours": "O at 1.79, 1.86, 1.91 and 1.93 Å; nearest metal Zn at 2.88 Å", "from_the_defect_Å": 3.27, "in_the_perfect_film": "O at 1.79, 1.85, 1.90 and 1.94 Å; nearest metal Zn at 2.84 Å", "moved_from_there_Å": 0.11, "spin_in_s,_p_and_d": {"r²SCAN": "-0.002 -0.002 0.001", "LAK": "-0.002 -0.002 0.001", "HSE06": "-0.002 -0.002 0.001"}, "isotropic_coupling_MHz": {"HSE06": -31.3}, "principal_values_MHz": {"HSE06": [-30.4, -31.2, -32.3]}}, {"nucleus": "¹¹⁵In of atom 23", "neighbours": "O at 2.04, 2.12, 2.13, 2.20 and 2.31 Å; nearest metal Zn at 3.18 Å", "from_the_defect_Å": 4.33, "in_the_perfect_film": "O at 2.02, 2.13, 2.14, 2.16 and 2.42 Å; nearest metal Zn at 3.17 Å", "moved_from_there_Å": 0.05, "spin_in_s,_p_and_d": {"r²SCAN": "-0.002 0.000 0.002", "LAK": "-0.002 0.000 0.002", "HSE06": "-0.002 0.000 0.002"}, "isotropic_coupling_MHz": {"HSE06": -62.3}, "principal_values_MHz": {"HSE06": [-58.6, -63.8, -64.4]}}], "ESR_pattern's_standard_deviation_mT": {"whole": {"r²SCAN": 15.4, "LAK": 15.0, "HSE06": 16.8}, "without_the_nucleus_that_adds_most": {"r²SCAN": 7.9, "LAK": 7.7, "HSE06": 7.5}}, "run_times": ["r²SCAN single point with spin, and hyperfine couplings, in VASP (162 atoms): 2,222 s on 16 vCPUs (Intel Xeon).", "LAK single point with spin, and hyperfine couplings, in VASP (162 atoms): 2,437 s on 16 vCPUs (AMD EPYC).", "HSE06 single point with spin, and hyperfine couplings, in VASP (162 atoms): 3,183 s on 32 vCPUs (AMD EPYC)."]}